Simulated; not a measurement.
{"formula": "Y5Sc4", "space_group": "Fmmm", "property": "a calculation that gave no result", "of": {"calculation": "magnetocrystalline anisotropy", "settings": {"functional": "r2SCAN", "self-consistent": false}}, "method": {"name": "magnetocrystalline anisotropy, for the crystal as relaxed in r²SCAN", "program": "dft"}, "notes": ["The remaining notes are on the crystal's structure and ground state.", "r²SCAN can give a metal moments that are too large, or that the real one lacks, and can choose the wrong order."], "structure": {"cell": {"a": 5.053, "b": 13.967, "c": 15.19}, "sites": [["Y", "4a", 0, 0, 0], ["Y", "16m", 0, 0.1656, 0.1646], ["Sc", "8h", 0, 0.3279, 0], ["Sc", "8i", 0, 0, 0.3309]], "relaxed_in": "r²SCAN", "starting_structure": "a calculated one from the Alexandria database"}, "ground_state": {"method": "r²SCAN", "program": "dft", "energy_above_hull_meV_per_atom": 95, "magnetic_order": "ferromagnetic"}, "notes_on_the_results": {"notes": ["The anisotropy is not settled, since the spins' response to spin–orbit coupling could not be solved.", "The remaining notes are on the crystal's structure and ground state.", "The crystal's relaxation began in space group I4/mmm with 9 atoms in the primitive cell, and didn't keep that symmetry.", "Another structure of this formula, one from Alexandria in space group P6_3/mcm, lies 16 meV per atom below the crystal."]}, "run_times": {"this_calculation": ["r²SCAN single point with force-theorem magnetic anisotropy, stopped by an error (9 atoms, 192 k-points, spin-polarised): 2.1 min on 16 vCPUs (Intel Xeon)."]}}